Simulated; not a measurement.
{"formula": "MgAs2Se4", "space_group": "R-3m", "property": "one free layer's structure and bands, and the energy to peel it off the crystal", "method": {"name": "r²SCAN+rVV10, with HSE06 for the gap that is marked so", "program": "dft", "known_error": "In our tests its exfoliation energies lay within the wide scatter of measurements for three crystals and 35% under the one measurement for a fourth, the gaps of 11 monolayers were on average a fifth narrower than tunnelling spectra give on a substrate (which itself narrows them), and the ionisation energies of three dichalcogenides were within 0.15 eV of the usual values on a substrate, so that with the narrow gaps their affinities came out 0.4 to 0.6 eV too large, while wide-gap BN's ionisation energy was 1.5 eV too small. Those tests were all without HSE06."}, "notes": ["The layer's values leave out spin–orbit coupling.", "The shortest contact between the crystal's layers is Se–Se.", "The layer was relaxed with about 14 Å of vacuum between its images, keeping its symmetry, and wasn't tested for distortions or unstable vibrations. Its cell is converged to about 0.3% by its stress, with any steps made between relaxations in fixed cells.", "The space group and the ground state are the bulk crystal's, as are the sizes of the errors in the later notes, though their warnings about the method hold for the layer too."], "caution": "Some of these results are doubtful; see the notes after them.", "structure": {"free_layer": {"layer_group_in_its_standard_setting": "p-3m1", "cell": {"a": 3.807, "b": 3.807, "gamma": 120.0}, "columns": ["element", "x", "y", "height_Å"], "atoms": [["Mg", 0.0, 0.0, 0.0], ["As", 0.6667, 0.3333, -3.366], ["As", 0.3333, 0.6667, 3.366], ["Se", 0.0, 0.0, -4.77], ["Se", 0.3333, 0.6667, -1.568], ["Se", 0.6667, 0.3333, 1.568], ["Se", 0.0, 0.0, 4.77]], "relaxed_in": "r²SCAN+rVV10"}, "bulk_crystal": {"cell": {"a": 3.814, "c": 37.584}, "sites": [["Mg", "3a", 0, 0, 0], ["As", "6c", 0, 0, 0.4227], ["Se", "6c", 0, 0, 0.1267], ["Se", "6c", 0, 0, 0.2917]], "relaxed_in": "r²SCAN+rVV10", "starting_structure": "a calculated one from the Alexandria database"}}, "values": {"exfoliation_energy_meV_per_Å2": 19.5, "exfoliation_energy_meV_per_atom": 35, "layer_band_gap_eV": 1.09, "layer_gap_is_direct": false, "layer_least_direct_gap_eV": 1.42, "layer_valence_top_at": "a point 0.3 of the way from Γ to M", "layer_conduction_bottom_at": "Γ", "layer_band_gap_hse06_eV": 1.35, "layer_ionisation_energy_eV": 5.54, "layer_electron_affinity_eV": 4.45, "layer_magnetic_order": "none", "layer_thickness_between_outermost_nuclei_Å": 9.54, "layer_strain_when_freed_percent": -0.2, "layer_spacing_in_the_crystal_Å": 12.53, "shortest_contact_between_layers_Å": 3.72}, "ground_state": {"method": "r²SCAN+rVV10", "program": "dft", "energy_above_hull_meV_per_atom": 52, "magnetic_order": "none"}, "notes_on_the_results": {"notes": ["Where the edges lie is less sure than the gap, since other valleys may come close.", "In HSE06, by the DFT code, at the same positions and without spin–orbit coupling, the layer's gap is 1.35 eV, indirect by 0.39 eV. The crystal's gap in HSE06 is 1.14 eV.", "The remaining notes are on the crystal's structure and ground state.", "At its size, the gap in r²SCAN+rVV10 is typically 20 to 40% too narrow, by our tests, and can be under half the real one."]}, "run_times": {"this_property": ["r²SCAN+rVV10 single point, 7 runs (7 atoms): from 7 s (64 k-points, cell with vacuum) to 20 s (192 k-points) on 4 vCPUs (AMD EPYC), summing to 91 s.", "r²SCAN+rVV10 relaxation in a fixed cell, 3 runs (7 atoms, 64 k-points, cell with vacuum): from 12 s (5 steps) to 13 s (4 steps) on 4 vCPUs (AMD EPYC), summing to 37 s.", "r²SCAN+rVV10 single point with band energies, 3 runs (7 atoms, 36 k-points, cell with vacuum): from 9 s (bands at 16 k-points) to 19 s (bands at 38 k-points) on 4 vCPUs (AMD EPYC), summing to 41 s.", "HSE06 single point with band energies, 2 runs (7 atoms, 98 k-points, bands at 6 k-points): 24 s and 41 s (cell with vacuum) on 16 vCPUs (AMD EPYC).", "Together these used 29 vCPU-minutes."]}}